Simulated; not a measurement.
{"formula": "TaWIr2", "space_group": "Pmmm", "property": "Mössbauer parameters", "of": {"nucleus": "193Ir"}, "method": {"name": "r²SCAN", "program": "dft", "known_error": "These runs use's own PAW data, which differ from the ground state's."}, "notes": ["Spin–orbit coupling is left out, which can move the gradients at and beside Ta, W and Ir. In our tests it moved some heavy elements' by next to nothing, and Bi's in Bi₂Se₃ by over half."], "values": {"sites": {"Ir": {"isomer_shift_mm_per_s": 0.83, "quadrupole_splitting_mm_per_s": -0.35, "Vzz_1e21_V_per_m2": -2.17, "asymmetry": 0.46, "Vzz_axis": "along b"}}}, "structure": {"cell": {"a": 2.807, "b": 3.894, "c": 5.612}, "sites": [["Ta", "1a", 0, 0, 0], ["W", "1c", 0, 0, 0.5], ["Ir", "2t", 0.5, 0.5, 0.2557]], "relaxed_in": "r²SCAN", "starting_structure": "a calculated one from the Alexandria database"}, "ground_state": {"method": "r²SCAN", "program": "dft", "energy_above_hull_meV_per_atom": 73, "magnetic_order": "none"}, "notes_on_the_results": {"notes": ["The parameters are for atoms at rest. Velocities are for the γ ray of 73 keV. The splitting has the sign of eQVzz, for the ground level's tabulated quadrupole moment Q of +751 mb (Stone, IAEA, INDC(NDS)-0833, 2021).", "At Ir, a coarser mesh of k-points changes the quadrupole splitting by 0.04 mm/s.", "By Löwdin's projections in the DFT code, Ir's d orbitals hold 7.89 electrons, and dxy + dx²−y² − (dxz + dyz)/2 − dz² is +0.02, with z along the axis of Vzz. These counts move charge from anions to cations, so they compare only between sites with like neighbours, and to about 0.03 electron. A positive imbalance makes Vzz more positive, but uneven p orbitals, which aren't counted, often outweigh it.", "The isomer shift is against Ir metal, from the density at the nucleus by a straight line that is fitted to the measured shifts of 7 sites. So few sites make the known error itself unsure, and five of them are complex ions, which we calculated in salts of our own choice."]}, "run_times": {"this_property": ["r²SCAN single point with electric field gradients (4 atoms, 15,680 k-points): 5.1 min on 4 vCPUs (Intel Xeon).", "r²SCAN single point with electric field gradients on a coarser k-mesh as a check (4 atoms, 6,300 k-points): 1.8 min on 4 vCPUs (Intel Xeon).", "r²SCAN single point (4 atoms, 3,264 k-points): 54 s on 4 vCPUs (Intel Xeon).", "Together these used 31 vCPU-minutes."]}}